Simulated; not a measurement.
{"formula": "TaRuAs", "space_group": "F-43m", "property": "point defect", "of": {"defect": "Ru vacancy"}, "method": {"name": "HSE06 supercell at one k-point, with the atoms held where r²SCAN left them after a search in PBEsol, and corrected for its size", "program": "VASP 6.6.1, with our DFT code for the band gap and the permittivities, and pydefect 0.10.1 for the correction"}, "notes": ["Only the nearest neighbours are listed, so longer bonds may be left out."], "caution": "Some of these results are doubtful; see the notes after them.", "values": {"host_band_gap_eV": 1.33, "stable_charges": null, "transition_levels": [{"charges": "+2/+1", "above_valence_band_eV": 1.08, "below_conduction_band_eV": 0.25}, {"charges": "+1/0", "above_valence_band_eV": 1.1, "below_conduction_band_eV": 0.23}, {"charges": "0/-1", "above_valence_band_eV": 1.19, "below_conduction_band_eV": 0.14}, {"charges": "-1/-4", "above_valence_band_eV": null, "below_conduction_band_eV": null}]}, "structure": {"cell": {"a": 5.934}, "sites": [["Ta", "4a", 0, 0, 0], ["Ru", "4c", 0.25, 0.25, 0.25], ["As", "4b", 0.5, 0.5, 0.5]], "relaxed_in": "r²SCAN", "starting_structure": "a calculated one from the Alexandria database"}, "ground_state": {"method": "r²SCAN", "program": "our DFT code", "energy_above_hull_meV_per_atom": 0, "magnetic_order": "none"}, "notes_on_the_results": {"notes": ["Charges from +4 to −4 were calculated, in a supercell of 48 atoms whose images lie 10.3 Å apart. There, at one mean-value k-point, away from Γ, VASP relaxed 22 defect structures with PBEsol, and then, with r²SCAN, the best at each charge that the defect held. A relaxation stops, often at its first step in the second functional, once it is predicted to gain under 4 meV more in the first or 8 meV in the second, and that gain is counted. One that runs out of steps may have up to 50 meV left. The size correction (after Kumagai and Oba) uses a static permittivity of 29.", "VASP then ran HSE06 on seven of the defect's structures and on the perfect cell, with the atoms held. Those are the states that were stable in r²SCAN or might become so, and the hybrid hasn't tested any other charge. The valence-band top is the perfect cell's highest level, moved by r²SCAN's step from its k-point to the true top, and the gap of 1.3 eV is HSE06's by our DFT code. These values leave out spin–orbit coupling, which narrows the ground state's gap by 0.02 eV.", "The study in r²SCAN has these doubts. The closed shell at a charge of −2 came out unstable beside a stable open one, from whose structure it wasn't started. So a lower form or spin of it may have been missed, and its energy and levels aren't settled. The hybrid ran only on its structures, so a level beside a charge of −2 isn't settled here either.", "As the Fermi level rises through the gap, the defect's charge seems to go from +2 to +1, then 0, then −1, then −4. (+2/+1) lies 1.08 eV above the valence-band top and 0.25 eV below the conduction-band bottom. (+1/0) lies 1.10 eV above the valence-band top and 0.23 eV below the conduction-band bottom. (0/−1) lies 1.19 eV above the valence-band top and 0.14 eV below the conduction-band bottom. (−1/−4) isn't settled, and came out 1.21 eV above the valence-band top and 0.12 eV below the conduction-band bottom. It takes more than one electron at once (negative U), and there the charge −2 lies 0.42 eV higher and −3 lies 0.20 eV higher.", "Counting from the valence-band top, the study from r²SCAN's energies, in the same gap, has (+2/+1) at 1.04 eV; (+1/0) at 1.08 eV; (0/−1) at 1.18 eV; (−1/−4) at 1.24 eV. Not all of that study's levels are settled.", "At a charge of 0, its 4 nearest Ta (at first 2.57 Å away) move about 0.25 Å inwards, and its 4 nearest As (at first 2.57 Å away) move about 0.05 Å inwards. At a charge of −1, with one unpaired electron and 53% of the atoms' spin on two Ru and four Ta, its 4 nearest Ta (at first 2.57 Å away) move about 0.3 Å inwards, and its 4 nearest As (at first 2.57 Å away) move about 0.1 Å inwards. At a charge of +1, with one unpaired electron and 46% of the atoms' spin on four Ta and two Ru, its 4 nearest Ta (at first 2.57 Å away) move about 0.25 Å inwards, and its 4 nearest As (at first 2.57 Å away) move about 0.05 Å inwards. At a charge of +2, its 4 nearest Ta (at first 2.57 Å away) move about 0.2 Å inwards, and its 4 nearest As (at first 2.57 Å away) move about 0.05 Å inwards. At a charge of −4, one Ta atom nearby moves 1.2 Å towards the site, and then has 3 As at 2.52 to 2.56 Å and 3 Ta at 2.89 to 3.02 Å.", "This method has missed carriers that trap themselves on low-spin Co in its oxides, so it may miss one on Ru here, and a level near a band edge may in truth be deeper. That near the conduction-band bottom, and at so high a charge, (−1/−4) may not lie in the gap at all, given the error of the correction for the cell's size.", "The charges +1 and 0 are stable by 0.04 eV at most, which is within this method's error, so they may not all be stable.", "The remaining notes are on the crystal's structure and ground state.", "At its size, the gap in r²SCAN is typically 20 to 40% too narrow, by our tests, and can be under half the real one."], "on_the_method": {"known_error": "This sort of defect wasn't checked systematically, but donors' levels deeper than 0.1 eV were 0.3 eV from measured ones on average, and anion vacancies' 0.5 eV."}}, "run_times": {"this_property": ["Our DFT code, r²SCAN single point (3 atoms, 6×6×6 k-mesh): 5 s on 4 vCPUs (Intel Xeon).", "Our DFT code, HSE06 single point with band energies (3 atoms, 7×7×7 k-mesh, bands at 4 k-points): 38 s on 16 vCPUs (AMD EPYC).", "Our DFT code, r²SCAN single point with band energies (3 atoms, 7×7×7 k-mesh, bands at 4 k-points): 4 s on 4 vCPUs (AMD EPYC).", "Our DFT code, r²SCAN DFPT Γ-point phonons, permittivity and Born charges with their ground state (3 atoms, 432 k-points, further k-points of its own for the field's response): 23 s on 4 vCPUs (AMD EPYC).", "pydefect, finite-size charge corrections, 33 runs: 2 to 3 s each on 4 vCPUs, summing to 89 s.", "Its runs, timed or not, include those on the perfect crystal, and the semilocal search for the defect's structures."]}}